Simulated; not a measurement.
{"formula": "Y2Mg3Cu", "space_group": "R-3m", "property": "Bader charges", "method": {"name": "r²SCAN, with Bader's analysis of the density", "program": "our DFT code", "known_error": "In our tests on over 100 crystals, our DFT code's and VASP's mean charges of an element differed by 0.01 e in the median, and by about 0.3 e at most, in perchlorates, where our DFT code's match a calculation with all the electrons."}, "notes": ["A Bader charge is not an oxidation state: in a salt it's usually smaller, and in an alloy it also counts how the atoms share the space.", "Our own script averages the atoms' charges, and gives any maximum of the density on a bond between two like atoms of a non-metal or metalloid to those atoms.", "Electrons between the atoms, as in an electride, count as an atom's unless the density has a maximum there."], "caution": "Some of these results are doubtful; see the notes after them.", "structure": {"cell": {"a": 5.857, "c": 14.091}, "sites": [["Y", "6c", 0, 0, 0.3736], ["Mg", "9d", 0.5, 0, 0.5], ["Cu", "3a", 0, 0, 0]], "relaxed_in": "r²SCAN", "starting_structure": "a calculated one from the Alexandria database"}, "values": {"mean_charges_e": {"Y": 1.17, "Mg": null, "Cu": -2.4}, "mean_basin_volumes_Å3": {"Y": 21.8, "Mg": 13.7, "Cu": 36.7}, "electrons_outside_the_atoms_per_formula_unit": null}, "ground_state": {"method": "r²SCAN", "program": "our DFT code", "energy_above_hull_meV_per_atom": 80, "magnetic_order": "none"}, "notes_on_the_results": {"notes": ["The density has maxima away from the nuclei, whose 2.06 electrons per formula unit belong to no atom.", "Some are so faint that a small change of the density could remove them. Mg has +0.71 e with them and about +0.02 without, so its charge is not settled.", "The basins leave out 13% of the cell, where the density is under 0.001 electrons per bohr³ or belongs to no atom."]}, "run_times": {"this_property": ["Our DFT code, r²SCAN single point with Bader charges (6 atoms, 9×9×9 k-mesh): 21 s on 4 vCPUs (AMD EPYC)."]}}